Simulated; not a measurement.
{"formula": "Na2CuZnF6", "space_group": "P2_1/c", "property": "relaxed structure and formation energy", "method": {"name": "r²SCAN+U (U = 3 eV on Cu)", "program": "dft", "known_error": "On oxides, oxysalts and halides of mono- and divalent Cu in our tests, each left out of the fit of its elements' energies, it missed measured formation enthalpies by 0.02 eV per atom on average. Its competing phases and elements may have used any of our builds. Put on one zero, their energies agreed within 0.13 meV per atom in nine of ten, but about one magnetic run in fifty ended in another state."}, "notes": ["A learned potential took the relaxation's first steps, and DFT finished it. No distortion of lower symmetry was looked for, except any that an order of spins or orbitals brings, so the crystal may be unstable against one.", "The hull is built from a list of measured and predicted phases of these elements, in the same method. Most of those were relaxed by a learned potential and then loosely by DFT, which in a few left the potential's cell as it was.", "The energies of the metals with a U, and of O₂, F₂ and Cl₂, each have a shift that is fitted to measured formation enthalpies.", "A label such as F1 counts that element's sites, in the structure's order.", "The formation energy is relative to bcc Na, Cu's fitted energy, hcp Zn and F₂'s fitted energy.", "Our list of phases has no other structure of this formula, so none was compared.", "In our tests on five chlorides and bromides, the gap in r²SCAN with a U was up to 1.5 eV too narrow. We have tested no fluoride, whose gap may be several eV too narrow.", "r²SCAN+U can choose the wrong magnetic order, or give one to a crystal that really has none."], "caution": "Some of these results are doubtful; see the notes after them.", "values": {"formation_energy_eV_per_atom": -2.557, "energy_above_hull_meV_per_atom": 9, "band_gap_eV": 2.31, "gap_is_direct": true, "least_direct_gap_eV": 2.31, "density_g_per_cm3": 4.16, "volume_Å3_per_atom": 11.52, "magnetic_order": "antiferromagnetic", "kind_of_order_is_decided_in_this_method": true, "net_moment_μB_per_formula_unit": 0.0, "dimensions_of_bonding": 3, "is_polar": false, "nearest_neighbours_Å": {"Cu–F": 1.9, "Zn–F": 1.98, "Na–F": 2.27}, "neighbours": {"Na": "8 F at 2.27 to 2.77 Å [1 more F at 3.23 Å]", "Cu": "6 F (2 at 1.90, 2 at 2.06 and 2 at 2.11 Å) [CuF₆ octahedron, uneven bonds]", "Zn": "6 F (2 at 1.98, 2 at 2.02 and 2 at 2.08 Å) [ZnF₆ octahedron]", "F1": "1 Cu at 1.90 Å, 1 Zn at 2.08 Å and 2 Na at 2.29 and 2.36 Å", "F2": "1 Zn at 1.98 Å, 1 Cu at 2.11 Å and 3 Na (1 at 2.27, 1 at 2.51 and 1 at 2.77 Å)", "F3": "1 Zn at 2.02 Å, 1 Cu at 2.06 Å and 3 Na (1 at 2.30, 1 at 2.55 and 1 at 2.61 Å)"}, "shortest_distances_of_other_pairs_Å": {"Na–Zn": 3.08, "Na–Cu": 3.13, "Na–Na": 3.77, "Cu–Zn": 3.78}, "lowest_mixture_of_other_formulas": [{"formula": "NaCuF3", "space_group": "P-1", "share_of_atoms": 0.5, "formation_energy_eV_per_atom": -2.349, "structure_is_from": "the Materials Project"}, {"formula": "NaZnF3", "space_group": "Pnma", "share_of_atoms": 0.5, "formation_energy_eV_per_atom": -2.783, "structure_is_from": "the Materials Project"}], "energy_above_that_mixture_meV_per_atom": 9}, "structure": {"cell": {"a": 5.398, "b": 5.649, "c": 9.199, "beta": 124.75}, "sites": [["Na", "4e", 0.273, 0.0643, 0.7549], ["Cu", "2a", 0, 0, 0], ["Zn", "2d", 0.5, 0, 0.5], ["F", "4e", 0.132, 0.0371, 0.2391], ["F", "4e", 0.2602, 0.6904, 0.0593], ["F", "4e", 0.3609, 0.1998, 0.0516]], "relaxed_in": "r²SCAN+U (U = 3 eV on Cu)", "before_relaxation": {"source": "a calculated one from the Alexandria database", "space_group": "P2_1/c", "cell": {"a": 5.468, "b": 5.825, "c": 9.381, "beta": 124.63}, "sites": [["Na", "4e", 0.2725, 0.0683, 0.7548], ["Cu", "2a", 0, 0, 0], ["Zn", "2d", 0.5, 0, 0.5], ["F", "4e", 0.1312, 0.0359, 0.2404], ["F", "4e", 0.272, 0.677, 0.0621], ["F", "4e", 0.3426, 0.1863, 0.0475]]}}, "notes_on_the_results": {"notes": ["The lowest orders that were compared lie within 1 meV per magnetic atom of each other, so in this method the crystal would order only below about 10 K, if at all, unless other pairs of spins couple more strongly.", "Through its 8 F, Na shares faces with 1 Cu and 1 Zn, edges with 4 Na, 2 Cu and 2 Zn, and corners with 6 Na, 1 Cu and 1 Zn. Through its 6 F, Cu shares faces with 2 Na, edges with 4 Na, and corners with 2 Na and 6 Zn. Through its 6 F, Zn shares faces with 2 Na, edges with 4 Na, and corners with 2 Na and 6 Cu.", "Occupations of the d shells' natural orbitals, out of 1 for each spin, with U = 3 eV on Cu: Cu, majority 1.00 × 3, 0.99 × 2 and minority 1.00 × 3, 0.99, 0.19.", "The electrons with a U may settle in several states, and this is the lowest that a search found in this cell.", "The band gap is direct, at the zone-boundary point k = (0, 0, 0.5). The valence bands are as high at Γ, to within 0.01 eV. Here k is in the reciprocal axes of the conventional cell."]}, "run_times": {"relaxation_and_ground_state": ["The learned potential PET-MAD, first guess at the structure, which DFT may not use (20 atoms): 15 s on 4 vCPUs (Intel Xeon).", "r²SCAN+U single point, 10 runs (20 atoms): from 11 s (36 k-points, light settings) to 30 s (24 k-points, spin-polarised, light settings) on 4 vCPUs (Intel Xeon), summing to 4.2 min.", "r²SCAN+U single point, 9 runs (spin-polarised): from 13 s (40 atoms, 18 k-points, light settings) to 36 s (20 atoms, 168 k-points) on 16 vCPUs, summing to 3.0 min.", "r²SCAN+U search for the lowest filling of the orbitals, 2 runs (20 atoms, 12 k-points, spin-polarised, light settings): 24 to 67 s each on 4 vCPUs (Intel Xeon).", "r²SCAN+U relaxation (20 atoms, 36 k-points, spin-polarised, 9 steps): 20 s on 16 vCPUs (Intel Xeon).", "r²SCAN+U single point with band energies, 3 runs (20 atoms, 168 k-points, spin-polarised): from 31 s (bands at 43 k-points) to 47 s (bands at 17 k-points) on 16 vCPUs (Intel Xeon), summing to 2.1 min.", "Together these used 1.9 vCPU-hours."]}}